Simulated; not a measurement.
{"formula": "GeSi3O8", "space_group": "P3_221", "property": "Seebeck coefficient against doping and temperature", "of": {"carriers": "holes"}, "method": {"name": "Boltzmann equation at a constant relaxation time, on r²SCAN's bands with spin–orbit coupling", "program": "The DFT code and BoltzTraP2 26.3.1", "known_error": "In our only tests with gaps over 1 eV in r²SCAN, on three oxides and TiCoSb, whose gaps reach 2.2 eV, it fell short of all 14 measured coefficients, typically by a third. Our checks add no k-points between the lines that a note describes, so a value can occasionally be off by several times what they show, above all where many bands cross near an edge, as in a supercell."}, "notes": ["Each mass is that of one parabolic band with as many holes and the same conductivity or Seebeck coefficient.", "The values without an axis are for grains of all orientations side by side.", "While one sign of carrier conducts, the coefficient depends on how the relaxation time changes with energy, and not on its length. The second set of values has scattering in proportion to the density of states, which in doped crystals missed measurements by more, nearly always falling short, and sometimes had the wrong sign.", "Doping only moves the Fermi level in the static crystal's bands, which is crude at 10²¹ per cm³. Phonon drag and polarons are left out, and whether the crystal can be so doped or so heated isn't calculated.", "The remaining notes are on the crystal's structure and ground state.", "The gap in r²SCAN is typically 20 to 30% too narrow, by our tests."], "caution": "Some of these results are doubtful; see the notes after them.", "values": {"net_doping_per_cm3": [1e+18, 1e+19, 1e+20, 1e+21], "seebeck_coefficient_microvolt_per_K": {"300 K": [792, 594, 397, 208], "600 K": [858, 659, 461, 263], "900 K": [888, 689, 491, 292]}, "seebeck_coefficient_with_scattering_by_density_of_states_microvolt_per_K": {"300 K": [738, 540, 344, 167], "600 K": [838, 640, 442, 249], "900 K": [886, 688, 489, 293]}, "seebeck_coefficient_by_axis_microvolt_per_K": {"a": {"300 K": [790, 592, 395, 211], "600 K": [871, 673, 474, 278], "900 K": [901, 702, 504, 305]}, "c": {"300 K": [793, 595, 398, 208], "600 K": [852, 654, 455, 257], "900 K": [882, 684, 485, 287]}}, "conductivity_over_relaxation_time_1e18_per_ohm_m_s": {"300 K": [0.0024, 0.024, 0.24, 2.2], "600 K": [0.0019, 0.019, 0.18, 1.8], "900 K": [0.0016, 0.016, 0.16, 1.5]}, "conductivity_over_relaxation_time_by_axis_1e18_per_ohm_m_s": {"a": {"300 K": [0.00099, 0.0099, 0.098, 0.9], "600 K": [0.00081, 0.0081, 0.081, 0.8], "900 K": [0.00073, 0.0073, 0.073, 0.72]}, "c": {"300 K": [0.0052, 0.052, 0.51, 4.9], "600 K": [0.0039, 0.039, 0.39, 3.8], "900 K": [0.0032, 0.032, 0.32, 3.1]}}, "fermi_level_below_the_valence_band_top_eV": {"300 K": [-0.18, -0.12, -0.06, 0.01], "600 K": [-0.41, -0.29, -0.17, -0.05], "900 K": [-0.66, -0.48, -0.3, -0.12]}, "conductivity_mass_in_electron_masses": {"300 K": [12, 12, 12, 13], "600 K": [15, 15, 15, 16], "900 K": [18, 18, 18, 18]}, "seebeck_mass_in_electron_masses": {"300 K": [10, 10, 10, 10], "600 K": [8.4, 8.4, 8.4, 8.2], "900 K": [7.1, 7.1, 7.0, 6.9]}, "highest_power_factor_over_relaxation_time_1e10_W_per_m_K2_s": {"300 K": 9.6, "600 K": 12, "900 K": 13}, "doping_at_that_power_factor_per_cm3": {"300 K": 1e+21, "600 K": 1e+21, "900 K": 1e+21}, "seebeck_coefficient_at_that_power_factor_microvolt_per_K": {"300 K": 208, "600 K": 263, "900 K": 292}, "gap_of_these_bands_eV": 5.74}, "structure": {"cell": {"a": 9.877, "c": 5.465}, "sites": [["Ge", "3a", 0.2359, 0, "2/3"], ["Si", "3a", 0.7296, 0, "2/3"], ["Si", "6c", 0.232, 0.5026, 0.6811], ["O", "6c", 0.0582, 0.8527, 0.5585], ["O", "6c", 0.0658, 0.3701, 0.5717], ["O", "6c", 0.1408, 0.7072, 0.2306], ["O", "6c", 0.2095, 0.6407, 0.7957]], "relaxed_in": "r²SCAN", "starting_structure": "an ordered model of a disordered alloy, made by putting other elements into a structure from the Materials Project or the Crystallography Open Database and relaxing it with the learned potential PET-OMat"}, "ground_state": {"method": "r²SCAN", "program": "dft", "energy_above_hull_meV_per_atom": 22, "magnetic_order": "none"}, "notes_on_the_results": {"notes": ["The holes are so heavy that they may hop rather than move in bands, which the calculation assumes.", "The bands have a gap of 5.74 eV, against a gap of 5.74 eV without spin–orbit coupling.", "Within 0.3 eV of their top, the valence bands have maxima at K (one valley), at M (one valley, with one spin, 0.04 eV lower), at M (3 valleys, with one spin, 0.04 eV lower), at Γ (one valley, 0.06 eV lower) and further off at other points. Valleys with a barrier of under 15 meV between them count as one. Where the coupling parts the spins, a valley that is named for a point may lie beside it. Where two bands cross, the interpolation can make the crossing look like a valley.", "The sums count the calculated bands' states within 1.2 eV of the band edges, with BoltzTraP2's limit on the Fermi function's argument (fd._FD_XMAX) set to 60. For the second set, our script finds the mean squared velocity at each energy in bins of 0.005 meV, on up to eight randomly shifted k-meshes.", "BoltzTraP2 interpolated the bands from 219 k-points that symmetry leaves distinct, and misses further points near the edges by about 1 meV. The crystal's lattice planes lie up to 8.6 Å apart, so each k-point near a band edge was put on a line of 16 across the zone, at right angles to those planes. As a check, the sums were repeated with lines of half as many, with other random shifts. That changes the given tables of Seebeck coefficients and conductivities by 1% or less, with a coefficient's size taken as at least 86 μV/K and at most 500.", "The highest power factor is sought among the dopings of 10¹⁷ to 10²¹ per cm³ that give the coefficient the carriers' own sign, and leave the Fermi level within 0.5 eV of the gap. At 300, 600 and 900 K it is still rising at one of those limits."]}, "run_times": {"this_property": ["r²SCAN+SOC single point with band energies, 4 runs (36 atoms, 36 k-points): from 48 s (bands at 19 k-points) to 5.8 min (bands at 93 k-points) on 16 vCPUs, summing to 10 min.", "BoltzTraP2, band interpolation and Boltzmann transport, 2 runs (36 atoms, 48 bands): 31 s (83 irreducible k-points) and 33 s (219 irreducible k-points) on 4 vCPUs (AMD EPYC).", "BoltzTraP2, band interpolation and search for valleys (36 atoms, 48 bands, 38 irreducible k-points): 2 s on 4 vCPUs (AMD EPYC).", "Together these used 2.8 vCPU-hours."]}}